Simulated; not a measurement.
{"material": "amorphous Al₀.₇Sc₀.₃O₁.₅ on 4H-SiC", "family": "amorphous insulators on GaN and silicon carbide", "design": {"channel": "4H-SiC", "host": "Al", "guest": "Sc", "share": 0.3, "nitrogen": 0}, "what": "one cell of amorphous Al₀.₇Sc₀.₃O₁.₅", "formula": "Al32Sc14O69", "method": "Quenched from the melt with the learned potential PET-MAD, which also gave the vibrations, and relaxed with its cell in r²SCAN (our DFT code). The gap with vibrations is from one snapshot, so its difference from the gap at rest is noisy. A gap is at Γ. It passes over one filled level for every 20 anions, and up to as many empty ones that are spread over fewer than ten atoms. Our DFT code is version 0.2.0, and VASP is version 6.6.1, in our patched build r10. PET-MAD gives forces in two ways, as the gradient of its energy and by a quicker direct prediction, which needn't agree with it. This cell was quenched with the gradient, and the glasses in the method's own check against measurements with the direct forces. The optical permittivity is from r²SCAN in VASP.", "check_against_measurements": {"summary": "Barriers for holes were compared with 18 photoemission values from three groups, mostly of simple oxides on GaN. A change of insulator within one group's values was 0.63 eV off, against 1.03 eV for predicting no change, but among the metal oxides alone it was hardly better than predicting no change. Barriers for electrons failed the same check (1.6 eV off, no better than no change), and oxynitrides, the interface's own dipole and the other properties are unchecked.", "properties": {"barrier for holes": {"bar": "missed, with an error in a change of 0.63 eV, where 0.5 was allowed and predicting no change gives 1.03", "least_change_taken_as_resolved": "0.65 eV"}}, "failed": {"barrier for electrons": "an error in a change of 1.63 eV, against a bar of 0.50 and 1.60 for predicting no change"}}, "known_limit": "Against 12 measured cases on GaN and SiC, ten of this method's conduction edges were within about 0.8 eV, as often high as low. MgO's was about 3 eV too low, and that of an oxide of Al and Ti 1.5 eV too high. So a change in the barrier for electrons between insulators was no better than predicting none.", "caveats": ["By our own rule, a cell is partly crystallised if its cations' strongest Bragg peak is over half a perfect crystal's. Glassy ones have 0.15 to 0.4 of it, and some lie between.", "The hybrid's gaps of these glasses can miss those of real films by about 2 eV either way. Silica's is 9.9 eV against a measured 8.9 (Afanas'ev and Stesmans, 2000), and MgO's barriers on GaN are 2.3 eV for holes and 0.1 for electrons, against a measured 1.2 and 2.8 (Supardan and colleagues, 2019)."], "quench_ps": 13.8, "partly_crystallised": false, "density_g_cm3": 3.227, "optical_permittivity_zz": 3.143, "gap_ev": {"r2scan": 4.306, "hse06": 5.453, "dielectric_dependent_pbe0": 6.878, "dielectric_dependent_pbe0_with_vibrations": 6.535}, "cations": {"Al": {"anions_around": 4.5, "median_bond_angstrom": 1.803}, "Sc": {"anions_around": 5.786, "median_bond_angstrom": 2.112}}, "largest_force_left_ev_angstrom": 0.055, "structure_from_learned_potential": {"lattice_angstrom": [[11.018, 0.0, 0.0], [0.0, 11.018, 0.0], [0.0, 0.0, 11.018]], "sites_fractional": [["Al", 0.0014, 0.4079, 0.5662], ["O", 0.6922, 0.3971, 0.2572], ["O", 0.2031, 0.8041, 0.5793], ["O", 0.0846, 0.4904, 0.6675], ["O", 0.4103, 0.3763, 0.055], ["O", 0.3149, 0.7231, 0.3412], ["Al", 0.6522, 0.6244, 0.8125], ["Al", 0.8474, 0.3554, 0.2336], ["O", 0.2348, 0.8615, 0.8358], ["Sc", 0.479, 0.4151, 0.8717], ["O", 0.6257, 0.3148, 0.961], ["O", 0.0653, 0.1154, 0.4734], ["Sc", 0.5788, 0.885, 0.2267], ["Sc", 0.1573, 0.9377, 0.6997], ["Sc", 0.7679, 0.9262, 0.4329], ["O", 0.7165, 0.6716, 0.6561], ["O", 0.8617, 0.3459, 0.0725], ["Sc", 0.1633, 0.7878, 0.2319], ["O", 0.4835, 0.9231, 0.7218], ["O", 0.9873, 0.4287, 0.2347], ["Al", 0.0068, 0.4229, 0.0589], ["Al", 0.4256, 0.2531, 0.4818], ["O", 0.8606, 0.2433, 0.3497], ["O", 0.8302, 0.6239, 0.2578], ["Al", 0.2809, 0.4497, 0.1088], ["Al", 0.6506, 0.9093, 0.724], ["O", 0.9096, 0.0003, 0.3323], ["O", 0.9808, 0.8113, 0.1826], ["O", 0.2086, 0.7989, 0.0724], ["O", 0.3912, 0.9181, 0.4766], ["O", 0.7231, 0.8881, 0.1195], ["O", 0.8868, 0.1917, 0.8526], ["O", 0.1501, 0.2081, 0.287], ["O", 0.1611, 0.278, 0.7881], ["Al", 0.4113, 0.5271, 0.6243], ["Al", 0.3938, 0.8901, 0.8512], ["O", 0.6539, 0.0198, 0.3288], ["O", 0.8702, 0.7646, 0.4862], ["O", 0.5209, 0.1453, 0.5705], ["Al", 0.8924, 0.6258, 0.4076], ["Al", 0.9132, 0.6789, 0.1296], ["O", 0.7069, 0.3117, 0.7309], ["Sc", 0.5612, 0.1472, 0.904], ["O", 0.8846, 0.5041, 0.5181], ["O", 0.456, 0.4152, 0.5115], ["O", 0.658, 0.5617, 0.4554], ["Al", 0.2442, 0.7156, 0.9427], ["Al", 0.4672, 0.6547, 0.0245], ["O", 0.4065, 0.7444, 0.9096], ["O", 0.0569, 0.617, 0.3929], ["Al", 0.4277, 0.0131, 0.6016], ["Al", 0.4046, 0.058, 0.0891], ["Al", 0.1003, 0.471, 0.3315], ["Sc", 0.6804, 0.1886, 0.3749], ["O", 0.985, 0.7137, 0.7101], ["Al", 0.7535, 0.8345, 0.9716], ["O", 0.4127, 0.9649, 0.2182], ["O", 0.4876, 0.518, 0.2981], ["Al", 0.8661, 0.032, 0.8102], ["Al", 0.6713, 0.1898, 0.6351], ["Al", 0.2988, 0.2231, 0.7229], ["O", 0.9507, 0.2684, 0.6199], ["Al", 0.1521, 0.1965, 0.1284], ["O", 0.5715, 0.5656, 0.9446], ["O", 0.5168, 0.2734, 0.3401], ["O", 0.6477, 0.8737, 0.5666], ["O", 0.5539, 0.5192, 0.7187], ["O", 0.177, 0.9525, 0.3134], ["O", 0.4343, 0.2381, 0.8106], ["O", 0.1559, 0.6079, 0.8607], ["O", 0.3293, 0.1394, 0.4113], ["O", 0.8387, 0.7023, 0.9893], ["O", 0.4555, 0.9955, 0.9508], ["O", 0.7895, 0.5259, 0.8135], ["O", 0.1534, 0.3533, 0.0731], ["O", 0.8216, 0.9052, 0.7144], ["Al", 0.6192, 0.7155, 0.5216], ["O", 0.2461, 0.4819, 0.2668], ["Sc", 0.9639, 0.6066, 0.8704], ["Sc", 0.6422, 0.6182, 0.2649], ["Sc", 0.1107, 0.65, 0.5802], ["O", 0.8543, 0.9582, 0.9501], ["O", 0.7758, 0.1056, 0.5316], ["Sc", 0.7983, 0.3499, 0.8912], ["Sc", 0.8977, 0.9668, 0.1408], ["O", 0.6752, 0.3218, 0.5077], ["O", 0.1008, 0.3678, 0.4506], ["O", 0.6776, 0.0715, 0.7675], ["O", 0.0198, 0.0502, 0.7424], ["O", 0.3196, 0.5891, 0.0443], ["O", 0.2854, 0.2745, 0.5716], ["O", 0.4657, 0.6856, 0.5641], ["O", 0.2821, 0.5776, 0.5181], ["Al", 0.1867, 0.2242, 0.4459], ["Al", 0.1649, 0.4524, 0.8007], ["O", 0.0262, 0.0934, 0.1428], ["O", 0.0176, 0.5824, 0.0617], ["Sc", 0.5515, 0.3164, 0.1408], ["O", 0.2742, 0.1317, 0.0653], ["Al", 0.327, 0.9951, 0.3481], ["O", 0.2925, 0.0622, 0.6819], ["Al", 0.9165, 0.173, 0.4871], ["Al", 0.3381, 0.7634, 0.4983], ["Al", 0.8506, 0.7648, 0.6465], ["Al", 0.5809, 0.4211, 0.4025], ["O", 0.6545, 0.7947, 0.8507], ["O", 0.3279, 0.4617, 0.7586], ["O", 0.6408, 0.775, 0.3629], ["O", 0.5462, 0.7165, 0.1453], ["Al", 0.3478, 0.5657, 0.3622], ["Sc", 0.7202, 0.467, 0.6254], ["O", 0.0024, 0.4225, 0.8884], ["Al", 0.0163, 0.2118, 0.7618], ["Al", 0.0596, 0.066, 0.3099], ["O", 0.5412, 0.1453, 0.0977]]}, "structure_after_r2scan": {"lattice_angstrom": [[11.08, -0.124, 0.034], [-0.124, 11.096, -0.003], [0.034, -0.003, 10.869]], "sites_fractional": [["Al", 0.9976, 0.4033, 0.5607], ["O", 0.6905, 0.4074, 0.2552], ["O", 0.2116, 0.8003, 0.5877], ["O", 0.0793, 0.4853, 0.6662], ["O", 0.4095, 0.3758, 0.0573], ["O", 0.3167, 0.7263, 0.3445], ["Al", 0.6548, 0.6238, 0.8145], ["Al", 0.8437, 0.3616, 0.2341], ["O", 0.2351, 0.8635, 0.8438], ["Sc", 0.4766, 0.416, 0.8718], ["O", 0.6244, 0.3188, 0.9593], ["O", 0.0673, 0.1189, 0.4717], ["Sc", 0.5737, 0.8806, 0.2279], ["Sc", 0.1568, 0.9339, 0.7058], ["Sc", 0.7642, 0.9249, 0.4338], ["O", 0.7192, 0.6705, 0.658], ["O", 0.8598, 0.3487, 0.072], ["Sc", 0.1605, 0.7845, 0.2394], ["O", 0.4831, 0.9239, 0.7229], ["O", 0.9864, 0.4315, 0.2354], ["Al", 0.0067, 0.4247, 0.0596], ["Al", 0.4259, 0.2526, 0.4837], ["O", 0.8527, 0.2431, 0.3426], ["O", 0.8308, 0.6251, 0.2573], ["Al", 0.2805, 0.4483, 0.1061], ["Al", 0.6497, 0.9099, 0.7263], ["O", 0.9113, 0.0095, 0.3411], ["O", 0.9807, 0.8143, 0.1863], ["O", 0.2103, 0.7846, 0.0788], ["O", 0.3942, 0.9203, 0.4778], ["O", 0.7246, 0.8802, 0.1256], ["O", 0.8868, 0.1917, 0.8482], ["O", 0.1554, 0.2086, 0.2829], ["O", 0.1579, 0.2766, 0.7866], ["Al", 0.4113, 0.5242, 0.6245], ["Al", 0.3938, 0.8915, 0.8545], ["O", 0.654, 0.0159, 0.3267], ["O", 0.867, 0.7656, 0.4839], ["O", 0.5217, 0.1453, 0.5703], ["Al", 0.8944, 0.6276, 0.4077], ["Al", 0.9145, 0.6822, 0.1281], ["O", 0.7067, 0.3116, 0.7306], ["Sc", 0.5602, 0.1513, 0.9022], ["O", 0.8853, 0.5027, 0.5145], ["O", 0.4617, 0.4103, 0.5187], ["O", 0.6589, 0.5611, 0.457], ["Al", 0.2451, 0.7115, 0.9415], ["Al", 0.466, 0.654, 0.0214], ["O", 0.407, 0.7458, 0.9084], ["O", 0.0593, 0.6218, 0.3927], ["Al", 0.4269, 0.015, 0.605], ["Al", 0.405, 0.0619, 0.0907], ["Al", 0.1007, 0.4759, 0.3309], ["Sc", 0.6747, 0.1852, 0.3734], ["O", 0.9856, 0.717, 0.7071], ["Al", 0.7544, 0.8342, 0.9734], ["O", 0.4125, 0.9669, 0.2188], ["O", 0.486, 0.5182, 0.3022], ["Al", 0.8674, 0.0322, 0.8112], ["Al", 0.673, 0.1898, 0.634], ["Al", 0.2958, 0.2219, 0.7247], ["O", 0.9479, 0.2625, 0.612], ["Al", 0.1538, 0.1961, 0.123], ["O", 0.5732, 0.5661, 0.9481], ["O", 0.5172, 0.274, 0.3396], ["O", 0.6479, 0.8694, 0.5688], ["O", 0.5541, 0.519, 0.7209], ["O", 0.1777, 0.9512, 0.3169], ["O", 0.4319, 0.2395, 0.8103], ["O", 0.1558, 0.6112, 0.8491], ["O", 0.3292, 0.1398, 0.4112], ["O", 0.8427, 0.7068, 0.9859], ["O", 0.4578, 0.9973, 0.9531], ["O", 0.7905, 0.5255, 0.8155], ["O", 0.1517, 0.3533, 0.0705], ["O", 0.8212, 0.9066, 0.7146], ["Al", 0.6206, 0.7123, 0.5237], ["O", 0.2442, 0.4899, 0.2622], ["Sc", 0.9641, 0.6067, 0.8679], ["Sc", 0.6418, 0.6176, 0.263], ["Sc", 0.1169, 0.6462, 0.5872], ["O", 0.8518, 0.9618, 0.9542], ["O", 0.7715, 0.1042, 0.529], ["Sc", 0.7994, 0.35, 0.8896], ["Sc", 0.8964, 0.9668, 0.1453], ["O", 0.6774, 0.3215, 0.5054], ["O", 0.1031, 0.3697, 0.4474], ["O", 0.6759, 0.0716, 0.7677], ["O", 0.0209, 0.0477, 0.743], ["O", 0.3197, 0.5819, 0.0312], ["O", 0.2849, 0.2739, 0.5722], ["O", 0.4667, 0.6836, 0.5665], ["O", 0.2836, 0.5718, 0.5178], ["Al", 0.188, 0.2273, 0.4441], ["Al", 0.1615, 0.4505, 0.8], ["O", 0.0302, 0.089, 0.1409], ["O", 0.0159, 0.5845, 0.0603], ["Sc", 0.5526, 0.3217, 0.1395], ["O", 0.2763, 0.1329, 0.061], ["Al", 0.3273, 0.9955, 0.3505], ["O", 0.2919, 0.0614, 0.6844], ["Al", 0.9142, 0.1629, 0.4741], ["Al", 0.3444, 0.7659, 0.5025], ["Al", 0.8513, 0.7673, 0.6464], ["Al", 0.5811, 0.4206, 0.4034], ["O", 0.6543, 0.7945, 0.8526], ["O", 0.3255, 0.4609, 0.7599], ["O", 0.6385, 0.7722, 0.3635], ["O", 0.5392, 0.7143, 0.1477], ["Al", 0.3473, 0.5704, 0.3601], ["Sc", 0.7191, 0.4663, 0.6245], ["O", 0.0043, 0.4252, 0.8884], ["Al", 0.0154, 0.2083, 0.754], ["Al", 0.0662, 0.0653, 0.3092], ["O", 0.5411, 0.1506, 0.0986]]}, "run_times": ["r²SCAN and HSE06 on the channel's crystal in our DFT code (8 atoms): 8 s on 16 vCPUs (Intel Xeon).", "melt and quench of the insulator on the channel with PET-MAD, 10 runs (290 atoms): 690 to 1,707 s each on 16 vCPUs (AMD EPYC, Intel Xeon).", "r²SCAN relaxation of the stack in our DFT code, 10 runs (386 atoms): 160 to 316 s each on 16 vCPUs (AMD EPYC, Intel Xeon).", "melt, quench and vibrations of the glass with PET-MAD, on its energy's gradient, 6 runs (115 atoms): 3,943 to 4,009 s each on 4 vCPUs (AMD EPYC).", "r²SCAN relaxation of the glass in our DFT code, 6 runs (115 atoms): 74 to 357 s each on 16 vCPUs (AMD EPYC, Intel Xeon).", "levels of the glass in our DFT code, once with HSE06 and twice with dielectric-dependent PBE0, 6 runs (115 atoms): 177 to 557 s each on 16 vCPUs (AMD EPYC, Intel Xeon)."]}